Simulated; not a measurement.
{"formula": "GaN", "space_group": "P6_3mc", "property": "the optical frequencies, with the atoms that move in each", "method": {"name": "lattice dynamics at Γ, starting from the crystal as relaxed in revTPSS", "program": "VASP 6.6.1", "run_in": "revTPSS", "as_run": ["VASP calculated the vibrations at Γ from displacements in revTPSS, for the relaxed crystal."], "in_general": "The harmonic frequencies at the zone centre of the primitive cell are calculated in the ground state's own method and magnetic order, for a metal or an insulator. They leave out the longitudinal shift, anharmonicity and the rest of the zone, so they can't show that a crystal is stable. Against 15 or more crystals' measurements, r²SCAN's and HSE06's highest frequency was typically 2 or 3% off, more if soft. Our DFT code gives the force constants, or VASP the forces on displaced atoms, from which our own scripts take them. The scripts impose the crystal's symmetry and the acoustic sum rule, and find the modes."}, "notes": ["VASP calculated the vibrations at Γ from displacements in revTPSS, for the relaxed crystal."], "values": {"lowest_optical_vibration_at_Γ_in_cm⁻¹": 129, "highest_vibration_at_Γ_without_the_longitudinal_shift_in_cm⁻¹": 669}, "structure": {"cell": {"a": 3.205, "c": 5.216}, "sites": [["Ga", "2b", "1/3", "2/3", 0], ["N", "2b", "1/3", "2/3", 0.3768]], "relaxed_in": "revTPSS", "starting_structure": "a calculated one from the Materials Project"}, "notes_on_the_results": {"notes": ["Optical vibrations at Γ in cm⁻¹, each with the element that has the largest share of its kinetic energy: 129 (×2, 88% Ga), 321 (100% Ga), 515 (83% N), 537 (×2, 83% N), 548 (×2, 88% N), 669 (100% N). In a polar crystal these are the transverse frequencies.", "Each element's frequency in cm⁻¹, if one of its atoms moved in every primitive cell, all in step, with the other atoms held, as a root mean square over sites and directions: Ga 241 and N 529. That leaves out the forces between an atom and its own copies, the nearest 3.2 Å away, so an atom that moved alone could be far faster. The root mean square of all the frequencies at Γ, with the three acoustic ones as zero, is 411 cm⁻¹."]}, "run_times": {"this_calculation": ["VASP, revTPSS forces in one displaced cell for Γ phonons, 4 runs (4 atoms, 405 k-points): 30 to 38 s each on 16 vCPUs, summing to 2.3 min."]}}